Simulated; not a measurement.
{"formula": "Au3Sb", "space_group": "Pnma", "property": "plasma frequency and Fermi velocity", "method": {"name": "r²SCAN", "program": "The DFT code and BoltzTraP2 26.3.1", "known_error": "In our tests on 28 metals, its plasma frequencies missed the measured ones by 13% in the median and were mostly too high, most of all in the magnets Fe and FeSn, at 1.7 and 2.6 times the measured."}, "notes": ["BoltzTraP2 interpolated the bands from 1890 irreducible k-points. The sums over the Fermi surface are at 300 K, without spin–orbit coupling. The plasma frequency is Drude's, unscreened. All electrons are taken to have one mean free path λ, which isn't calculated. Correlations that make electrons heavier are left out."], "caution": "The crystal's structure or ground state is in some doubt; see the notes after the results.", "structure": {"cell": {"a": 6.38, "b": 6.846, "c": 7.603}, "sites": [["Au", "4c", 0.1015, 0.25, 0.209], ["Au", "8d", 0.1932, 0.0357, 0.9023], ["Sb", "4c", 0.0753, 0.25, 0.59]], "relaxed_in": "r²SCAN", "starting_structure": "a calculated one from the Alexandria database"}, "values": {"plasma_frequency_eV": 4.35, "rms_fermi_velocity_1e5_m_per_s": 6.73, "resistivity_times_mean_free_path_1e-16_ohm_m2": 18.9, "lowest_plasma_frequency_eV": 3.43, "highest_plasma_frequency_eV": 4.8, "resistivity_times_mean_free_path_along_best_axis_1e-16_ohm_m2": 16.2, "resistivity_times_mean_free_path_along_worst_axis_1e-16_ohm_m2": 28.0}, "ground_state": {"method": "r²SCAN", "program": "dft", "energy_above_hull_meV_per_atom": 69, "magnetic_order": "none"}, "notes_on_the_results": {"notes": ["The plasma frequency is 4.80 eV along b, 4.68 along a and 3.43 along c, with a root mean square of 4.35. On their own k-mesh, these sums have 0.33 states per eV and atom at the Fermi level.", "The resistivity times λ is 16.2 × 10⁻¹⁶ Ω m² along b, 16.3 along a and 28.0 along c, with a harmonic mean of 18.9.", "The remaining notes are on the crystal's structure and ground state.", "Learned potentials relaxed some other structures of this formula and put them higher, and DFT didn't calculate them, so one may still be lower."]}, "run_times": {"this_property": ["r²SCAN single point with band energies, 12 runs (16 atoms, 150 k-points): from 16 s (bands at 54 k-points) to 83 s (bands at 630 k-points) on 16 vCPUs, summing to 7.8 min.", "BoltzTraP2, band interpolation and Boltzmann transport, 5 runs (16 atoms, 8 bands): from 7 s (54 irreducible k-points) to 20 s (1,890 irreducible k-points) on 4 vCPUs (AMD EPYC), summing to 53 s.", "Together these used 2.1 vCPU-hours."]}}